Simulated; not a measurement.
{"step": "CHCCHCHC* → CCHCHC* + CH*", "face": "Pt(111)", "about": "Part of a network of reactions for the thermal atomic layer deposition of Pt on itself. The slab was cut from the crystal at rev-vdW-DF2's lattice (a = 3.954 Å), and is 6.8 Å thick, with its lowest 50% of atoms held. In rev-vdW-DF2's tests of this slab with Cl, CO and an adatom, a finer k-mesh than the energies' moved an energy of adsorption by up to 0.02 eV (1.5%), a wider cell (where the site was the same) by 0.03 eV (1.7%), and more held layers by 0.04 eV (2.7%), where the percentages are of those energies' mean size.", "method": "Plane-wave PAW DFT in our DFT code. rev-vdW-DF2 made the structures and vibrations, from starts that learned potentials proposed, and r²SCAN+rVV10, optB88-vdW and RPBE are single points on those structures. optB88-vdW is close kin to rev-vdW-DF2, so their agreement shows little, and RPBE has no dispersion, so it binds large fragments too weakly. A star marks what is adsorbed. Each fragment is alone in its cell on a clean face, where a film that grows is crowded and rough. Energies are electronic, with no zero-point energy unless they say so. The slab is Pt76, with its lowest 38 atoms held, in a cell of 1.29 nm² by 25 Å, with a dipole correction. Its k-mesh is 2×2 shifted for structures and 3×3 shifted for energies, which are extrapolated from a Gaussian smearing of 0.2 eV. Each energy had a search for lower electronic states. rev-vdW-DF2's also tested for a magnet, and the other methods have spin only where it found one. Wavenumbers are with the slab held still, so by the reduced mass the stretch of a bond to one of its atoms is too low, by up to about half where that atom is much the lighter. Reactants and products are each at their lowest found, and apart, from runs that aren't among those timed here. Atoms count as bonded within 1.22 times the sum of their covalent radii plus 0.1 Å, and hollows of different stacking aren't told apart.", "search": "The learned potential PET-MAD began 18 scans and 40 guesses with the bonds half made, and refined the lowest, which it also tried at 24 other places. Another learned potential climbed from 32 copies of the lowest tops. DFT tried 4 of the lowest paths, and a lower one may exist. Moves between sites and conformers are taken to be faster than the step. One calculator jumped between all these structures, which is the likely cause of any warning on its trajectory's energy.", "known_errors": ["Against 15 barriers of small molecules on Ru, Rh, Ir and NiAl, derived from measurements (three are those of functionals that match molecular beams, one of them RPBE), the mean absolute error was 0.41 eV (46% of the mean size) in rev-vdW-DF2, 0.50 (55%) in r²SCAN+rVV10, 0.35 (39%) in optB88-vdW and 0.16 (18%) in RPBE. On average rev-vdW-DF2 put the 7 from the gas 0.56 eV (77%) too low, the 5 splittings on the surface 0.29 eV (31%) too low and the 3 recombinations 0.28 eV (22%) too high. In rev-vdW-DF2, 29 differences between them of over 0.2 eV (0.87 on average) were 58% off, and 86% had the right sign. So rev-vdW-DF2 missed our pass mark (0.2 eV and 25%, with differences under 50% off and 85% right in sign). RPBE met it. Trends between faces are barely tested. No measured case had a halogen, a precursor or a large ligand, or was on Mo or a silicide.", "A random 162 steps were searched again on PET-MAD alone, about three times as hard and from another seed. In rev-vdW-DF2 its top was over 0.1 eV lower (about 14% of a typical barrier) in 24, and that much higher in 11. Only 10 of the lower ones were converged saddles that lead to the products, and those were at most 0.5 eV lower.", "As a test of the program alone, VASP made r²SCAN+rVV10 single points on the same structures for 1099 steps of smaller fragments without spin. Its barriers differed from our DFT code's by a mean 0.004 eV (0.6% of their mean size), and by at most 0.03."], "outcome": "The top is a saddle that was converged on DFT's forces, with a negative curvature along its mode. DFT relaxations from its two sides gave the structures before and after it. Those could stop at 0.05 eV/Å, so either may be a shelf and no true minimum.", "top_above_the_reactants_eV": {"rev-vdW-DF2": 1.32, "r²SCAN+rVV10": 1.27, "optB88-vdW": 1.39, "RPBE": 1.38, "range": "0.12 eV, 9% of their mean size (0.12 eV without RPBE)"}, "reaction_energy_eV": {"rev-vdW-DF2": -0.34, "r²SCAN+rVV10": -0.67, "optB88-vdW": -0.18, "RPBE": -0.12, "range": "0.55 eV, 168% of their mean size (0.49 eV without RPBE)", "signs": "agree"}, "rates": {"about": "By transition-state theory, at kT/h over the highest in free energy of the top and the two sides, with no tunnelling, diffusion or count of equivalent paths. Where two fragments meet, a constant is per site, and is to be multiplied by both coverages. The adsorbate's atoms vibrate harmonically on a rigid slab, with imaginary modes and those under 50 cm⁻¹ raised to that, which understates the entropy of what is loosely bound.", "°C": [200, 300, 400], "forward": {"rev-vdW-DF2_zero_point_change_to_the_top_eV": -0.08, "rev-vdW-DF2_prefactor_over_the_top_at_300_°C_per_s": "5.7e+12", "log10_rate_constant_per_s": {"rev-vdW-DF2": [-0.6, 1.8, 3.5], "r²SCAN+rVV10": [-0.1, 2.2, 3.8], "optB88-vdW": [-1.3, 1.2, 3.0], "RPBE": [-1.2, 1.3, 3.1], "range": [1.2, 1.0, 0.8], "range_without_RPBE": [1.2, 1.0, 0.8]}}, "backward": {"rev-vdW-DF2_zero_point_change_to_the_top_eV": -0.03, "rev-vdW-DF2_prefactor_over_the_top_at_300_°C_per_s": "1.6e+13", "log10_rate_constant_per_s": {"rev-vdW-DF2": [-4.3, -1.2, 1.0], "r²SCAN+rVV10": [-7.3, -3.6, -1.1], "optB88-vdW": [-3.2, -0.3, 1.7], "RPBE": [-2.5, 0.3, 2.2], "range": [4.8, 3.9, 3.3], "range_without_RPBE": [4.1, 3.3, 2.8]}}}, "in_rev-vdW-DF2": {"apart": {"CHCCHCHC*": "C to 3 Pt; C to 1 Pt; C to 2 Pt", "CH*": "C to 3 Pt", "CCHCHC*": "C to 3 Pt (×2); C to 1 Pt (×2)"}, "along_the_path": {"before": {"eV_against_the_top_on_the_structures_mesh": -1.25, "parting_C6–C7_Å": 1.39, "bonded": "C to 3 Pt; C to 2 Pt (×2)"}, "top": {"eV_against_the_top_on_the_structures_mesh": 0.0, "parting_C6–C7_Å": 1.92, "bonded": "C to 3 Pt (×3)"}, "after": {"eV_against_the_top_on_the_structures_mesh": -0.16, "parting_C6–C7_Å": 2.4, "bonded": "C to 3 Pt (×3)"}}, "at_the_top": {"bonds_to_the_slab_Å": {"C1–Pt(s)": [1.98, 2.04, 2.05], "C6–Pt(s)": [2.04, 2.07, 2.15], "C7–Pt(s)": [1.98, 2.06, 2.09]}, "own_bonds_Å": {"C1–C2": 1.45, "C2–H3": 1.09, "C2–C4": 1.38, "C4–H5": 1.09, "C4–C6": 1.46, "C6–C7": 1.92, "C7–H8": 1.1}, "bader_charge_e": -0.41, "bader_charges_e": {"C1": -0.23, "C2": 0.02, "H3": 0.08, "C4": 0.02, "H5": 0.06, "C6": -0.23, "C7": -0.23, "H8": 0.1}, "work_function_eV": {"clean": 5.95, "with_it": 5.16}, "d_band_centre_of_the_bonded_atoms_when_clean_eV": -2.18, "largest_move_of_a_slab_atom_Å": 0.59, "wavenumbers_cm-1": "119 155 277 312 361 398 423 446 505 544 604 698 764 817 880 935 1053 1095 1103 1327 1394 3012 3066 3085", "structure_Å": "C1 0.00 0.00 1.23; C2 -0.54 -0.22 2.55; H3 -0.15 0.30 3.43; C4 -1.64 -1.05 2.61; H5 -2.19 -1.23 3.54; C6 -2.09 -1.60 1.34; C7 -3.99 -1.83 1.32; H8 -4.22 -1.71 2.39; Pt(s) 1.69 0.21 0.22; Pt(s) -0.59 -1.51 -0.03; Pt(s) -0.96 1.39 0.08; Pt(s) -2.85 -3.36 0.55; Pt(s) -3.28 -0.24 0.17; Pt(s) -5.49 -2.05 0.04"}}, "doubts": ["Some of these results are doubtful; see the notes after them."], "notes_on_the_results": {"doubts": ["On a rigid slab the saddle has no imaginary mode, so its lowest one is left out of the rates."]}, "run_times": ["a search for a fragment's poses with the learned potential PET-MAD (84 atoms): 582 s on 16 vCPUs (AMD EPYC).", "a search for a step's saddles with the learned potential PET-MAD (84 atoms): 1,015 s on 16 vCPUs (AMD EPYC).", "rev-vdW-DF2 search for a saddle and its ends in our DFT code, with the learned potential PET-MAD choosing the steps, 2 runs (84 atoms): 546 to 1,287 s each on 16 vCPUs (AMD EPYC).", "rev-vdW-DF2 relaxation of a slab in our DFT code (76 atoms): 85 s on 16 vCPUs (Intel Xeon).", "rev-vdW-DF2 single point on a slab in our DFT code, with a search for lower electronic states, 3 runs (76 to 84 atoms): 26 to 1,490 s each on 16 vCPUs (AMD EPYC, Intel Xeon).", "r²SCAN+rVV10 single point on a slab in our DFT code, with a search for lower electronic states, 2 runs (76 to 84 atoms): 201 to 1,143 s each on 16 vCPUs (AMD EPYC, Intel Xeon).", "optB88-vdW single point on a slab in our DFT code, with a search for lower electronic states, 2 runs (76 to 84 atoms): 106 to 110 s each on 16 vCPUs (AMD EPYC).", "RPBE single point on a slab in our DFT code, with a search for lower electronic states, 2 runs (76 to 84 atoms): 88 to 136 s each on 16 vCPUs (Intel Xeon).", "searches for saddles and their ends with a learned potential, and not DFT (84 atoms): 18 s on one shared H100.", "rev-vdW-DF2 force constants of an adsorbate by finite differences in our DFT code, 2 runs (84 atoms): 619 to 910 s each on 16 vCPUs (AMD EPYC)."]}